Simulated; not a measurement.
{"material": "amorphous Y₀.₈Ta₀.₂O₁.₇ on SiGe₃", "family": "amorphous insulators on silicon, germanium and other cubic channels", "design": {"channel": "SiGe3", "host": "Y", "guest": "Ta", "share": 0.2, "nitrogen": 0}, "what": "one cell of amorphous Y₀.₈Ta₀.₂O₁.₇", "formula": "Ta7Y29O61", "method": "Quenched from the melt with the learned potential PET-MAD, which also gave the vibrations, and relaxed with its cell in r²SCAN (our DFT code). The gap with vibrations is from one snapshot, so its difference from the gap at rest is noisy. A gap is at Γ. It passes over one filled level for every 20 anions, and up to as many empty ones that are spread over fewer than ten atoms. The optical permittivity is from r²SCAN in VASP.", "check_against_measurements": {"summary": "This method failed its check, against internal photoemission from one group on 12 channels and photoemission from seven groups on silicon. Between channels, a change in the insulator's conduction edge over the channel's valence edge was 0.68 eV off (root mean square), where 0.5 was allowed and predicting no change gives 0.70. A change of insulator was 0.69 eV off for electrons, against 0.64, and 0.87 for holes, against 0.92. Without silica, both were about twice as far off as predicting no change. Against internal photoemission, the conduction edges of insulators other than silica lay 0.5 eV too low on silicon, on average, and 0.5 eV too high on germanium. Barriers for holes were 0.7 eV too high on average, and Al₂O₃'s and HfO₂'s on silicon 0.9 to 2.3 eV too high. Nine of the alloy channels weren't compared, SiGe among them. The channel's gap, which the barrier for electrons subtracts, is unchecked, as are the density, the permittivity and the bonds.", "properties": {}}, "caveats": ["By our own rule, a cell is partly crystallised if its cations' strongest Bragg peak is over half a perfect crystal's. Glassy ones have 0.15 to 0.4 of it, and some lie between.", "The hybrid's gaps of these glasses can miss those of real films by about 2 eV either way. Silica's is 9.9 eV against a measured 8.9 (Afanas'ev and Stesmans, 2000)."], "quench_ps": 13.8, "partly_crystallised": false, "density_g_cm3": 5.604, "optical_permittivity_zz": 3.787, "gap_ev": {"r2scan": 4.216, "hse06": 5.26, "dielectric_dependent_pbe0": 6.146, "dielectric_dependent_pbe0_with_vibrations": 6.242}, "cations": {"Ta": {"anions_around": 5.571, "median_bond_angstrom": 1.974}, "Y": {"anions_around": 6.379, "median_bond_angstrom": 2.285}}, "largest_force_left_ev_angstrom": 0.043, "structure_from_learned_potential": {"lattice_angstrom": [[11.279, 0.0, 0.0], [0.0, 11.279, 0.0], [0.0, 0.0, 11.279]], "sites_fractional": [["Y", 0.2694, 0.2846, 0.691], ["O", 0.0377, 0.696, 0.334], ["Y", 0.0106, 0.3328, 0.8462], ["O", 0.3764, 0.5598, 0.6028], ["O", 0.2714, 0.3687, 0.3221], ["O", 0.9992, 0.2506, 0.2293], ["Y", 0.8154, 0.379, 0.6233], ["Ta", 0.3328, 0.7311, 0.9982], ["Y", 0.9245, 0.1252, 0.0956], ["Y", 0.4673, 0.192, 0.9128], ["Y", 0.3265, 0.4575, 0.9399], ["Y", 0.3591, 0.2319, 0.213], ["Y", 0.8358, 0.0775, 0.5051], ["O", 0.1491, 0.9286, 0.8465], ["O", 0.9882, 0.9523, 0.5671], ["O", 0.5044, 0.0427, 0.5696], ["Y", 0.6121, 0.8724, 0.5313], ["O", 0.3927, 0.8639, 0.9357], ["Ta", 0.0285, 0.827, 0.4485], ["O", 0.9791, 0.4775, 0.6614], ["O", 0.6449, 0.6713, 0.5253], ["O", 0.4006, 0.3176, 0.5412], ["O", 0.2192, 0.1163, 0.3023], ["O", 0.2108, 0.1484, 0.546], ["Y", 0.3402, 0.0266, 0.4485], ["O", 0.8242, 0.4141, 0.8342], ["Y", 0.117, 0.5958, 0.7412], ["Y", 0.015, 0.8418, 0.9575], ["O", 0.4396, 0.3665, 0.0863], ["Y", 0.1354, 0.0164, 0.6763], ["O", 0.453, 0.6062, 0.9731], ["O", 0.3588, 0.9151, 0.2264], ["O", 0.6303, 0.438, 0.5661], ["O", 0.8746, 0.2029, 0.9259], ["O", 0.3447, 0.1314, 0.0505], ["Y", 0.7983, 0.8317, 0.2257], ["O", 0.1879, 0.7715, 0.0946], ["O", 0.6107, 0.6778, 0.2925], ["O", 0.9347, 0.4359, 0.037], ["O", 0.6927, 0.4618, 0.2694], ["Y", 0.5413, 0.519, 0.15], ["O", 0.3916, 0.6796, 0.1711], ["O", 0.7188, 0.2021, 0.3896], ["O", 0.3274, 0.116, 0.7929], ["Ta", 0.7571, 0.334, 0.9789], ["O", 0.7224, 0.6716, 0.7808], ["O", 0.8212, 0.4887, 0.4514], ["Ta", 0.0603, 0.387, 0.1323], ["O", 0.2905, 0.9214, 0.616], ["O", 0.1217, 0.7012, 0.5768], ["Y", 0.4278, 0.9464, 0.7562], ["O", 0.9756, 0.6878, 0.8345], ["O", 0.5696, 0.0388, 0.8453], ["O", 0.1791, 0.4163, 0.5309], ["O", 0.7982, 0.0025, 0.1491], ["O", 0.1893, 0.4873, 0.0929], ["O", 0.6482, 0.253, 0.8961], ["Y", 0.8549, 0.7968, 0.7038], ["O", 0.4113, 0.3475, 0.8133], ["O", 0.4914, 0.4813, 0.3742], ["O", 0.2464, 0.6512, 0.8816], ["O", 0.1773, 0.4234, 0.8129], ["Y", 0.1679, 0.9453, 0.2247], ["O", 0.7615, 0.2538, 0.1346], ["Y", 0.6513, 0.0803, 0.252], ["Y", 0.1231, 0.257, 0.4111], ["Y", 0.5662, 0.221, 0.5192], ["O", 0.7441, 0.1952, 0.6405], ["Ta", 0.4776, 0.8037, 0.2576], ["Y", 0.5591, 0.6054, 0.6919], ["O", 0.749, 0.9495, 0.6423], ["Y", 0.1923, 0.0937, 0.9403], ["O", 0.4512, 0.8354, 0.4211], ["Y", 0.7481, 0.0733, 0.8042], ["O", 0.0688, 0.0023, 0.0694], ["Ta", 0.336, 0.458, 0.463], ["O", 0.8804, 0.9295, 0.8484], ["O", 0.107, 0.2649, 0.021], ["Y", 0.0083, 0.5521, 0.4755], ["O", 0.5975, 0.8909, 0.1883], ["O", 0.9014, 0.7332, 0.5172], ["O", 0.0994, 0.1846, 0.7742], ["O", 0.281, 0.6105, 0.3952], ["O", 0.4857, 0.7794, 0.6678], ["O", 0.9359, 0.2611, 0.4815], ["Y", 0.8348, 0.3369, 0.3149], ["O", 0.0384, 0.4643, 0.2861], ["O", 0.193, 0.8708, 0.4107], ["O", 0.7207, 0.9571, 0.3885], ["Y", 0.3157, 0.7427, 0.542], ["Y", 0.1846, 0.6244, 0.2346], ["Ta", 0.6496, 0.5391, 0.4178], ["O", 0.8676, 0.7415, 0.0696], ["O", 0.4813, 0.1471, 0.3379], ["O", 0.6872, 0.4839, 0.0201], ["O", 0.9708, 0.9211, 0.3205], ["Y", 0.8203, 0.6077, 0.9341]]}, "structure_after_r2scan": {"lattice_angstrom": [[11.577, 0.091, -0.022], [0.091, 10.997, 0.193], [-0.022, 0.193, 11.226]], "sites_fractional": [["Y", 0.266, 0.2849, 0.693], ["O", 0.0704, 0.6844, 0.3488], ["Y", 0.0072, 0.33, 0.8389], ["O", 0.3829, 0.5553, 0.6067], ["O", 0.2747, 0.392, 0.3175], ["O", 0.9955, 0.2401, 0.2282], ["Y", 0.8134, 0.3791, 0.6255], ["Ta", 0.3269, 0.7342, 0.9999], ["Y", 0.9235, 0.1188, 0.0917], ["Y", 0.464, 0.1878, 0.9146], ["Y", 0.3273, 0.4583, 0.9382], ["Y", 0.3589, 0.2443, 0.2127], ["Y", 0.8345, 0.0777, 0.5064], ["O", 0.1378, 0.9216, 0.8458], ["O", 0.9844, 0.947, 0.5686], ["O", 0.5072, 0.0485, 0.5728], ["Y", 0.6103, 0.8761, 0.5299], ["O", 0.3721, 0.8788, 0.9379], ["Ta", 0.0351, 0.8216, 0.4509], ["O", 0.9831, 0.4682, 0.6661], ["O", 0.6446, 0.6724, 0.5235], ["O", 0.3961, 0.3076, 0.5403], ["O", 0.2225, 0.1267, 0.3019], ["O", 0.2059, 0.1543, 0.5464], ["Y", 0.3418, 0.0417, 0.456], ["O", 0.8191, 0.4151, 0.8292], ["Y", 0.1153, 0.5971, 0.7471], ["Y", 0.0121, 0.8344, 0.9631], ["O", 0.4465, 0.3733, 0.0868], ["Y", 0.134, 0.0105, 0.6719], ["O", 0.4496, 0.6124, 0.9639], ["O", 0.3493, 0.9114, 0.2124], ["O", 0.6332, 0.4354, 0.5724], ["O", 0.8673, 0.1986, 0.9197], ["O", 0.3328, 0.151, 0.0486], ["Y", 0.7907, 0.8309, 0.2289], ["O", 0.1876, 0.7562, 0.1004], ["O", 0.6049, 0.6803, 0.2937], ["O", 0.9311, 0.4392, 0.033], ["O", 0.6957, 0.4705, 0.2649], ["Y", 0.5459, 0.5257, 0.1415], ["O", 0.3993, 0.678, 0.1659], ["O", 0.7207, 0.2084, 0.3888], ["O", 0.3276, 0.114, 0.7954], ["Ta", 0.7533, 0.3316, 0.9721], ["O", 0.7247, 0.6734, 0.7767], ["O", 0.8182, 0.4908, 0.4502], ["Ta", 0.054, 0.3784, 0.1252], ["O", 0.2965, 0.9271, 0.6207], ["O", 0.1311, 0.7061, 0.5837], ["Y", 0.4333, 0.9466, 0.7561], ["O", 0.9731, 0.6821, 0.8381], ["O", 0.5693, 0.0332, 0.8504], ["O", 0.1851, 0.4274, 0.5258], ["O", 0.7909, 0.0021, 0.1449], ["O", 0.1889, 0.4667, 0.0901], ["O", 0.6409, 0.2518, 0.8994], ["Y", 0.859, 0.7963, 0.701], ["O", 0.4083, 0.3482, 0.8119], ["O", 0.5012, 0.4657, 0.3815], ["O", 0.2425, 0.6522, 0.884], ["O", 0.1757, 0.4185, 0.8182], ["Y", 0.1679, 0.9477, 0.2305], ["O", 0.7649, 0.2552, 0.1331], ["Y", 0.6531, 0.0912, 0.2489], ["Y", 0.1221, 0.2653, 0.4067], ["Y", 0.5689, 0.2304, 0.5154], ["O", 0.746, 0.1943, 0.6409], ["Ta", 0.4715, 0.809, 0.2582], ["Y", 0.5661, 0.6014, 0.695], ["O", 0.7467, 0.9475, 0.6411], ["Y", 0.1918, 0.0861, 0.9381], ["O", 0.4488, 0.8501, 0.4199], ["Y", 0.7437, 0.0674, 0.8071], ["O", 0.0679, 0.9946, 0.0707], ["Ta", 0.3449, 0.4624, 0.4668], ["O", 0.8762, 0.9233, 0.8512], ["O", 0.0875, 0.2519, 0.0161], ["Y", 0.0071, 0.5424, 0.479], ["O", 0.5877, 0.9022, 0.1934], ["O", 0.9126, 0.7218, 0.5185], ["O", 0.1009, 0.1798, 0.7724], ["O", 0.3133, 0.6254, 0.3911], ["O", 0.4873, 0.7778, 0.667], ["O", 0.9386, 0.2647, 0.4789], ["Y", 0.838, 0.3421, 0.3102], ["O", 0.0365, 0.4534, 0.2839], ["O", 0.1901, 0.8884, 0.4217], ["O", 0.7237, 0.9592, 0.3881], ["Y", 0.3203, 0.7469, 0.5464], ["Y", 0.2007, 0.5981, 0.2417], ["Ta", 0.6496, 0.5394, 0.4157], ["O", 0.8632, 0.7392, 0.0758], ["O", 0.4843, 0.1536, 0.3342], ["O", 0.6852, 0.4858, 0.0124], ["O", 0.9707, 0.9067, 0.3155], ["Y", 0.8186, 0.6108, 0.937]]}, "run_times": ["r²SCAN and HSE06 on the channel's crystal in our DFT code (8 atoms): 227 s on 16 vCPUs (AMD EPYC).", "melt, quench and vibrations of the glass with PET-MAD, 6 runs (97 atoms): 1,615 to 3,636 s each on 4 vCPUs (AMD EPYC).", "r²SCAN relaxation of the glass in our DFT code, 6 runs (97 atoms): 122 to 611 s each on 16 vCPUs (AMD EPYC, Intel Xeon).", "levels of the glass in our DFT code, once with HSE06 and twice with dielectric-dependent PBE0, 6 runs (97 atoms): 213 to 469 s each on 16 vCPUs (AMD EPYC, Intel Xeon).", "melt and quench of the insulator on the channel with PET-MAD, 10 runs (223 atoms): 535 to 1,712 s each on 16 vCPUs (AMD EPYC, Intel Xeon).", "r²SCAN relaxation of the stack in our DFT code, 10 runs (223 atoms): 202 to 506 s each on 16 vCPUs (AMD EPYC, Intel Xeon)."]}